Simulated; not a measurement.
{"fragment": "SiH2I2", "formula": "SiH2I2", "covered_by": "F*, 25 in the cell, or 16.3 a nm²", "face": "NbSi₂(10-12)", "about": "Part of a network of reactions for the thermal atomic layer deposition of NbSi2 on itself. The slab was cut from the crystal at rev-vdW-DF2's lattice (a = 4.810, c = 6.607 Å), and is 7.6 Å thick, with its lowest 52% of atoms held and Si outermost. In rev-vdW-DF2 it had the lowest surface energy, by only 1 to 3%, of 24 endings of 6 low-index faces that aren't polar, each in its smallest cell, at chemical potentials midway between those of the film's equilibria with its two neighbouring solids. In rev-vdW-DF2's tests of this slab with Cl, CO and an adatom, a finer k-mesh than the energies' moved an energy of adsorption by up to 0.006 eV (0.5%), a wider cell (where the site was the same) by 0.01 eV (1.0%), and more held layers by 0.03 eV (2.5%), where the percentages are of those energies' mean size.", "method": "Plane-wave PAW DFT in our DFT code. rev-vdW-DF2 made the structures and vibrations, from starts that learned potentials proposed, and r²SCAN+rVV10, optB88-vdW and RPBE are single points on those structures. optB88-vdW is close kin to rev-vdW-DF2, so their agreement shows little. RPBE has no dispersion, so it binds large fragments too weakly, to the slab and to each other. A star marks what is adsorbed. Energies are electronic, with no zero-point energy unless they say so. PET-MAD ran with D3 dispersion. The slab is Nb27Si60, with its lowest 45 atoms held, in a cell of 1.53 nm² by 27.5 Å, with a dipole correction. Its k-mesh is 2×2 shifted for structures and 3×3 shifted for energies, which are extrapolated from a Gaussian smearing of 0.2 eV. Each energy had a search for lower electronic states. rev-vdW-DF2's also tested for a magnet, and the other methods have spin only where it found one. In a bond or a structure the slab's atoms are marked (s) and the layer's (l), and z is from the slab's highest atom under the layer alone. Atoms count as bonded within 1.22 times the sum of their covalent radii plus 0.1 Å, and hollows of different stacking aren't told apart. Wavenumbers are with the slab held still, so by the reduced mass the stretch of a bond to one of its atoms is too low, by up to about half where that atom is much the lighter. The layer is held still too, so the stretch of a heavy atom's bond to one of its light atoms can be several times too low. The layer's copies are spectators, and whatever the equation names is added to them. Every structure has that same count, which stay whole on the slab but are arranged anew, and its energy is taken against the layer alone, as its own search arranged it, which needn't be the lowest way. What is added can squeeze the spectators into the rest of a small cell, which can cost more than on a wide face at this coverage. Only a metal atom that is added, bare or in a complex, may bond to spectators, and not if one of its ligands is their like. Any other bond to one counts as another species, and so as another step. Whether such a layer would form, or last at a process's temperature, isn't tested here.", "the_layer_alone_in_rev-vdW-DF2": {"copies_by_their_bonds": {"F to 1 Si": 13, "F to 1 Nb and 1 Si": 10, "F to 2 Nb and 1 Si": 2}, "copies_under_a_slab_atom": 3, "it_rebuilds_the_face": "It moves atoms of the slab by up to about 1.6 Å."}, "known_errors": ["Against 9 binding energies of H, O and small molecules on Ru, Rh and Ir, derived from measurements, the mean absolute error was 0.33 eV (29% of the mean size) in rev-vdW-DF2, 0.49 (43%) in r²SCAN+rVV10, 0.33 (29%) in optB88-vdW and 0.29 (25%) in RPBE. In rev-vdW-DF2, all of them were too strong. RPBE's error is mostly that of NH₃ and two alkanes, which it binds too weakly or not at all. In rev-vdW-DF2, 7 differences between them of over 0.2 eV (0.61 on average) were 25% off, and 100% had the right sign. So rev-vdW-DF2 missed our pass mark (0.2 eV and 25%, with differences under 50% off and 85% right in sign). Trends between faces are barely tested. No measured case had a halogen, a precursor or a large ligand, or was on Mo or a compound.", "That check is of clean faces. Among spectators only two values were checked, water's binding among O on Ru and CO's barrier to burning among O on Rh (with 0.44 of a layer, against the measured 0.5), and the mean absolute error was 0.18 eV (20% of the mean size) in rev-vdW-DF2, 0.33 (37%) in r²SCAN+rVV10, 0.18 (21%) in optB88-vdW and 0.27 (30%) in RPBE. These are too few for a pass.", "A lower arrangement may exist. A fragment that is no step's reactant has seldom had such a start.", "Of 161 random states and tops on covered faces, a search twice as long from another seed found one lower by over 0.1 eV for 29 (18%), by 1.12 eV at most, and only a higher one for 25. It found one for 1 of the 2 that had none.", "In 14 random cases with no spin in the narrower cells, VASP's r²SCAN+rVV10 gave the saddles' heights over their two ends within 0.008 eV of this program's on average (1.0% of their mean size), and 0.04 eV at worst."], "search": "The learned potential PET-MAD relaxed 112 starts, and then 144 changes to the lowest. The starts brought the free molecule down onto the layer or into a hole in it, or took its poses from the clean face, so a lower form may lie behind a barrier. Some were set aside, as one of the slab's atoms left its site (38 starts); it broke up (19 starts). Another learned potential relaxed the lowest again. DFT relaxed 5 of the proposed structures.", "reaction": "SiH2I2(g) → SiH2I2*", "its_energy_eV": {"covered": {"rev-vdW-DF2": -0.4, "r²SCAN+rVV10": -0.46, "optB88-vdW": -0.57, "RPBE": 0.17, "range": "0.74 eV, 185% of their mean size (0.17 eV without RPBE)", "signs": "differ, but only by RPBE's"}, "clean": {"rev-vdW-DF2": -1.57, "r²SCAN+rVV10": -1.6, "optB88-vdW": -1.5, "RPBE": -0.36}}, "rise_from_the_clean_face_eV": {"rev-vdW-DF2": 1.17, "r²SCAN+rVV10": 1.15, "optB88-vdW": 0.93, "RPBE": 0.53, "range": "0.64 eV, 68% of their mean size (0.24 eV without RPBE)", "signs": "agree"}, "in_rev-vdW-DF2": {"bonded": "it lies clear of the slab", "bonded_on_the_clean_face": "I to 2 Nb and 1 Si; Si to 1 Si; I to 1 Nb", "bonds_to_the_slab_Å": "none, and the nearest contact is 4.26 Å", "own_bonds_Å": {"I1–Si2": 2.46, "Si2–H3": 1.48, "Si2–H4": 1.49, "Si2–I5": 2.46}, "bader_charge_e": 0.08, "bader_charges_e": {"I1": -0.49, "Si2": 2.29, "H3": -0.61, "H4": -0.62, "I5": -0.48}, "work_function_eV": {"the_layer_alone": 6.32, "with_it": 6.21}, "wavenumbers_cm-1": "9 17 23 26 28 69 84 311 374 485 636 759 900 2181 2207", "to_the_nearest_spectators_Å": ["Si2–F(l) 3.31", "H3–F(l) 3.34", "I5–F(l) 3.62"], "structure_Å": "I1 0.00 0.00 3.34; Si2 1.99 -1.40 3.66; H3 1.87 -2.60 2.80; H4 2.07 -1.74 5.10; I5 4.06 -0.20 3.08; F(l) 1.85 -1.17 0.37; F(l) -0.28 -3.92 0.62; F(l) 4.38 2.84 1.14"}, "notes": ["SiH2I2* is bound differently on the clean face (I to 2 Nb and 1 Si; Si to 1 Si; I to 1 Nb), so the two faces' values are of unlike states."], "doubts": ["Some of these results are doubtful; see the notes after them."], "notes_on_the_results": {"doubts": ["SiH2I2*, with the layer, moves an atom of the slab by about 1.56 Å, so it doesn't simply lie on the face as that was cut.", "On PET-MAD 41 of 112 starts of SiH2I2* broke up, so it may split where it reaches the slab, as most of those starts put it in a ready hole in the layer. Its state is only the lowest that stayed whole.", "In rev-vdW-DF2 3 of 5 starts of SiH2I2* on the clean face didn't stay as they were. The lowest of those became SiHI* + H* + I*, 0.62 eV below the given state, which may be short-lived.", "On PET-MAD 29 of 112 starts of SiH2I2* on the clean face broke up, so it may split as it lands. Its state is only the lowest that stayed whole."]}, "run_times": ["a search for a fragment's layers with the learned potential PET-MAD (123 atoms): 4,929 s on 16 vCPUs (AMD EPYC).", "anneals by molecular dynamics, and relaxations with a learned potential, and not DFT (112 atoms): 161 s on one shared H100.", "relaxations with a learned potential, and not DFT, 2 runs (112 to 117 atoms): 2 to 3 s each on one shared H100.", "rev-vdW-DF2 relaxation of a slab in our DFT code, 9 runs (112 to 117 atoms): 68 to 265 s each on 16 vCPUs (AMD EPYC, Intel Xeon).", "rev-vdW-DF2 single point on a slab in our DFT code, with a search for lower electronic states, 4 runs (112 to 117 atoms): 45 to 262 s each on 16 vCPUs (AMD EPYC, Intel Xeon).", "a search for a fragment's poses with the learned potential PET-MAD (92 atoms): 843 s on 16 vCPUs (AMD EPYC).", "a search for a fragment's poses among spectators with the learned potential PET-MAD (117 atoms): 1,430 s on 16 vCPUs (AMD EPYC).", "r²SCAN+rVV10 single point on a slab in our DFT code, with a search for lower electronic states, 2 runs (112 to 117 atoms): 152 to 177 s each on 16 vCPUs (AMD EPYC).", "optB88-vdW single point on a slab in our DFT code, with a search for lower electronic states, 2 runs (112 to 117 atoms): 56 to 132 s each on 16 vCPUs (AMD EPYC, Intel Xeon).", "RPBE single point on a slab in our DFT code, with a search for lower electronic states, 2 runs (112 to 117 atoms): 42 to 72 s each on 16 vCPUs (AMD EPYC).", "rev-vdW-DF2 force constants of an adsorbate by finite differences in our DFT code (117 atoms): 427 s on 16 vCPUs (AMD EPYC)."]}